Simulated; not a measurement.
{"formula": "Fe3V(PO4)4", "space_group": "Pm", "property": "effective masses", "method": {"name": "r²SCAN+U without spin–orbit coupling or phonons, as the bare bands' conductivity masses, averaged over each edge's carriers at 300 K", "program": "The DFT code and BoltzTraP2 26.3.1"}, "notes": ["A carrier's mass is the harmonic mean over directions.", "The distance to the next band is the least at one k-point, among the states within 0.1 eV of the edge.", "The moments are held in their order, which a real crystal may have lost at 300 K. Another order, even of nearly the same energy, can halve or double a heavy mass.", "Values are capped at 50 mₑ. A heavier mass is only rough, and the interpolation's noise can make it far too light.", "These masses can depend strongly on the U, and with the same U two codes differed by a quarter in one of our tests. Real carriers in such a crystal may hop as small polarons, which are left out.", "The remaining notes are on the crystal's structure and ground state.", "In our tests on oxides, the gap in r²SCAN with a U missed measured ones by 0.5 eV on average, and was about as often too wide as too narrow.", "r²SCAN+U can choose the wrong magnetic order, or give one to a crystal that really has none."], "caution": "Some of these results are doubtful; see the notes after them.", "structure": {"cell": {"a": 4.824, "b": 5.812, "c": 9.878, "beta": 89.78}, "sites": [["Fe", "1a", 0, 0, 0], ["Fe", "1a", 0.4215, 0, 0.4985], ["Fe", "1b", 0.5009, 0.5, 0.9522], ["V", "1b", 0.9306, 0.5, 0.4565], ["P", "1a", 0.5537, 0, 0.8206], ["P", "1a", 0.8661, 0, 0.3216], ["P", "1b", 0.0521, 0.5, 0.1301], ["P", "1b", 0.3642, 0.5, 0.6319], ["O", "1a", 0.1759, 0, 0.3459], ["O", "1a", 0.244, 0, 0.8454], ["O", "1a", 0.616, 0, 0.6702], ["O", "1a", 0.8054, 0, 0.1709], ["O", "1b", 0.1103, 0.5, 0.2803], ["O", "1b", 0.3018, 0.5, 0.7817], ["O", "1b", 0.6719, 0.5, 0.6049], ["O", "1b", 0.7429, 0.5, 0.1055], ["O", "2c", 0.2004, 0.2956, 0.0556], ["O", "2c", 0.2158, 0.2957, 0.557], ["O", "2c", 0.7005, 0.2047, 0.895], ["O", "2c", 0.719, 0.2052, 0.3953]], "relaxed_in": "r²SCAN+U (U = 2.5 eV on Fe and 1 eV on V)", "starting_structure": "a calculated one from the Materials Project"}, "values": {"electron_mass_mₑ": 6.7, "electron_masses_by_direction_mₑ": {"along b": 2.7, "along a": 13, "along c": "over 50"}, "electron_density_of_states_mass_mₑ": 5.4, "effective_density_of_conduction_states_at_300_K_per_cm3": 3.2e+20, "distance_to_the_next_conduction_band_of_its_spin_eV": 0.02, "hole_mass_mₑ": 16, "hole_masses_by_direction_mₑ": {"along a": 7.8, "along b": 18, "along c": "over 50"}, "hole_density_of_states_mass_mₑ": 7.3, "effective_density_of_valence_states_at_300_K_per_cm3": 4.9e+20, "distance_to_the_next_valence_band_of_its_spin_eV": 0.14}, "ground_state": {"method": "r²SCAN+U", "program": "dft", "energy_above_hull_meV_per_atom": 12, "magnetic_order": "antiferromagnetic"}, "notes_on_the_results": {"notes": ["Electrons: 2.67 mₑ along b, 13.4 along a and 11000 along c, with a harmonic mean of 6.68. Their density-of-states mass, with all bands and valleys, is 5.43 mₑ. At the edge's own wavevector, the next band of its spin lies 0.12 eV higher. Among the states within 0.1 eV of the edge, that vertical distance falls to about 0.02 eV.", "Holes: 7.80 mₑ along a, 18.0 along b and over 100000 along c, with a harmonic mean of 16.3. Their density-of-states mass, with all bands and valleys, is 7.27 mₑ. At the edge's own wavevector, the next band of its spin lies 0.36 eV lower. Among the states within 0.1 eV of the edge, that vertical distance falls to about 0.14 eV.", "The gap of these bands, 1.19 eV, is well under HSE06's, 2.38, but HSE06 can overstate the gaps of such compounds, so either may be the nearer.", "The magnetic cell is twice as large as the crystal's primitive cell. That folds the bands, so the next band can be the same one, brought from another wavevector."], "on_the_method": {"known_error": "We have no test on magnets or on bands as narrow as its electrons' and holes', whose masses depend strongly on the functional and the U, and whose real carriers often hop as small polarons."}}, "run_times": {"this_property": ["r²SCAN+U single point with band energies, 4 runs (48 atoms, 64 k-points, spin-polarised): from 72 s (bands at 35 k-points) to 6.8 min (bands at 320 k-points) on 16 vCPUs (AMD EPYC), summing to 18 min.", "BoltzTraP2, band interpolation and Boltzmann transport (48 atoms, 24 bands, 120 irreducible k-points): 6 s on 4 vCPUs (Intel Xeon).", "Together these used 4.7 vCPU-hours."]}}